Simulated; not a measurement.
{"formula": "LaAg3Ga", "space_group": "Cm", "property": "relaxed structure and formation energy", "method": {"name": "r²SCAN", "program": "dft", "known_error": "On alloys and other crystals with few anions or none in our tests, it missed measured formation enthalpies by 0.05 eV per atom and volumes by 1.5% on average. Its competing phases and elements may have used any of our builds. Put on one zero, their energies agreed within 0.13 meV per atom in nine of ten, but about one magnetic run in fifty ended in another state."}, "notes": ["A learned potential took the relaxation's first steps, and DFT finished it. No distortion of lower symmetry was looked for, except any that an order of spins or orbitals brings, so the crystal may be unstable against one.", "The hull is built from a list of measured and predicted phases of these elements, in the same method. Most of those were relaxed by a learned potential and then loosely by DFT, which in a few left the potential's cell as it was.", "In our tests the cohesive energies of 22 transition metals missed by 0.4 eV per atom on average, and a compound carries its elements' errors in proportion.", "The states at the Fermi level are averaged over about 0.1 eV.", "A label such as Ag1 counts that element's sites, in the structure's order.", "The formation energy is relative to double hcp La, fcc Ag and α-Ga.", "Our list of phases has no other structure of this formula, so none was compared."], "values": {"formation_energy_eV_per_atom": -0.285, "energy_above_hull_meV_per_atom": 78, "cohesive_energy_eV_per_atom": 3.36, "band_gap_eV": 0.0, "states_at_fermi_level_per_eV_per_atom": 0.42, "unenhanced_sommerfeld_coefficient_mJ_per_K2_per_mol_of_atoms": 0.99, "density_g_per_cm3": 8.19, "volume_Å3_per_atom": 21.59, "magnetic_order": "none", "dimensions_of_bonding": 3, "is_polar": true, "nearest_neighbours_Å": {"Ag–Ga": 2.53, "La–Ag": 3.2}, "neighbours": {"La": "12 Ag at 3.20 to 3.47 Å and 4 Ga (1 at 3.24, 1 at 3.25 and 2 at 3.55 Å)", "Ag1": "1 Ga at 2.53 Å, 4 Ag (2 at 2.81 and 2 at 2.85 Å) and 4 La (1 at 3.27, 1 at 3.45 and 2 at 3.47 Å)", "Ag2": "2 Ga at 2.64 and 2.72 Å, 3 Ag (1 at 2.75, 1 at 2.81 and 1 at 2.85 Å) and 4 La at 3.20 to 3.47 Å", "Ga": "5 Ag (1 at 2.53, 2 at 2.64 and 2 at 2.72 Å) and 4 La (1 at 3.24, 1 at 3.25 and 2 at 3.55 Å)"}, "lowest_mixture_of_other_formulas": [{"formula": "La14Ag51", "space_group": "P-6", "share_of_atoms": 0.464, "formation_energy_eV_per_atom": -0.253, "structure_is_from": "the Materials Project"}, {"formula": "LaGa2", "space_group": "P6/mmm", "share_of_atoms": 0.3, "formation_energy_eV_per_atom": -0.819, "structure_is_from": "the Materials Project"}, {"formula": "Ag", "share_of_atoms": 0.236}], "energy_above_that_mixture_meV_per_atom": 78}, "structure": {"cell": {"a": 7.443, "b": 6.546, "c": 5.327, "beta": 123.72}, "sites": [["La", "2a", 0, 0, 0], ["Ag", "2a", 0.331, 0, 0.7781], ["Ag", "4b", 0.4975, 0.21, 0.481], ["Ga", "2a", 0.7007, 0, 0.2667]], "relaxed_in": "r²SCAN", "before_relaxation": {"source": "a calculated one from the Alexandria database", "space_group": "Cm", "cell": {"a": 8.035, "b": 6.648, "c": 5.072, "beta": 126.68}, "sites": [["La", "2a", 0, 0, 0], ["Ag", "2a", 0.315, 0, 0.8043], ["Ag", "4b", 0.4972, 0.2034, 0.4926], ["Ga", "2a", 0.7058, 0, 0.2225]]}}, "notes_on_the_results": {"notes": ["No lower state came from starting with parallel or opposed spins."]}, "run_times": {"relaxation_and_ground_state": ["The learned potential PET-MAD, first guess at the structure, which DFT may not use (5 atoms): 10 s on 4 vCPUs (AMD EPYC).", "r²SCAN single point, 8 runs (5 atoms): from 7 s (105 k-points, spin-polarised) to 34 s (800 k-points) on 4 vCPUs (AMD EPYC), summing to 2.5 min.", "r²SCAN single point, 4 runs (10 atoms, spin-polarised, light settings): from 12 s (147 k-points) to 23 s (160 k-points) on 16 vCPUs (AMD EPYC), summing to 65 s.", "r²SCAN relaxation, 2 runs (5 atoms): 11 s (336 k-points, 6 steps) and 19 s (360 k-points, 10 steps) on 16 vCPUs (AMD EPYC).", "r²SCAN single point with band energies (5 atoms, 441 k-points, bands at 538 k-points): 13 s on 16 vCPUs (AMD EPYC).", "Together these used 39 vCPU-minutes."]}}